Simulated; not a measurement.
{"compound": "Ru3(CO)10(NO)2", "formula": "C10N2O12Ru3", "g_per_mol": 643.3, "ligands_with_charges_guessed_from_their_bond_lengths": {"CO": "[C-]#[O+], bound by 1 C", "NO": "[N-]=O, bound by 1 N to 2 metal atoms"}, "crystal": "The start is a measured structure (Norton et al., 1972, Inorganic Chemistry 11 382; COD 4343681). As it's used here, it's in P2_1/c and is made of molecules, with 4 C10N2O12Ru3 in a primitive cell.", "method": "Plane-wave PAW DFT in VASP 6.6.1, at 520 eV, without spin–orbit coupling. rev-vdW-DF2 relaxed the crystal, with its cell and in its starting symmetry unless a mode at Γ proved clearly unstable, and the free molecule. r²SCAN-D4, r²SCAN+rVV10 and, in all but the dearest crystals, PBE0-D4 are single points on those structures. The compound is taken to stay this crystal and to evaporate whole: melting, other crystal forms, the loss of a ligand and decomposition weren't calculated, so a value doesn't show that it can be sublimed. Each molecule is in a cube that keeps it over 9 Å from its images, with a dipole correction. The crystal's k-mesh is 2×2×1 for its energies, in a primitive cell of 7.6×9.1×26.0 Å, and repeats over at least 10.5 Å for its relaxation. PBE0's exact exchange is cut off at 7 Å in both phases. No larger or smaller molecule was tried in the vapour. Its vibrations weren't calculated, so it has no vapour pressure, and the crystal's stability is untested.", "known_errors": ["In a check against measurements, rev-vdW-DF2 met our marks for enthalpies and temperatures, but missed our mark for changes between like compounds. They're mostly halides, carbonyls, cyclopentadienyls and β-diketonates, with no amide or alkoxide. Some vibrations, single points and gases' shapes were redone after its first scores.", "On 69 measured crystals the enthalpy's mean error was 13% in rev-vdW-DF2, 13% in r²SCAN-D4, 19% in r²SCAN+rVV10 and 11% in PBE0-D4, with biases of +8%, +3%, +17% and +3%. Part of that is the measurements', as two of one compound differ by 13% on average, in the 39 that have several. In rev-vdW-DF2 the change between 92 like pairs was off by 14 kJ/mol (81% of its mean size), with the right sign in 40 of the 53 changes of 10 kJ/mol or more.", "On 29, the kelvins at which a measured pressure is reached were off by 8%, 12%, 8% and 12%, in that order of methods, and the pressures by a mean 1.0, 1.6, 1.0 and 1.7 powers of ten. For the 16 metal-organics, hypothetical packings included, log10 of the calculated pressure over the measured one averaged +1.2, +1.9, +0.1 and +2.4, and 9 M(acac)3's entropies of sublimation were 12 to 20% too high, which r²SCAN+rVV10's high enthalpies offset.", "Hypothetical packings were off by 24% in 25 enthalpies and 15% in 6 temperatures, in rev-vdW-DF2. The worst temperature, ZrBr4's, was off by -44%.", "A second DFT program, our DFT code, repeated 44 early crystals' static energies on the same structures. It differed by a mean 1.5% in r²SCAN+rVV10, but was always lower in rev-vdW-DF2: by 4 to 7% for compounds with carbon, and by up to 18% for halides.", "In small crystals, 680 eV (six tested) or finer grids (five) moved the static energies by 0.6% at most. Another 3 Å on the least vacuum and the mesh's least repeat (eleven) moved them by up to 0.3%, or 2% in SbI3. A larger cell for the vibrations moved six crystals' entropies by up to 1.6%, and their lowest optical modes by up to 7%, but in 39 whose first cell had forces of over 0.04 eV/Å it moved the entropy by up to 6%, and in 17 of those a low mode by 10 to 58%. ", "For a random 30 early molecules of over 35 atoms, a longer search of the gas's shapes, from another seed, gained at most 0.6 kJ/mol (0.3% of the static energy). "], "spin": {"net_unpaired_electrons": "0", "about": "The lowest that was found in r²SCAN, for the molecule in its starting shape. It's held in both phases, with the crystal's molecules parallel. The others may differ in a metal's own spin, and so needn't be a ladder of couplings.", "others_in_kJ_per_mol_above_it": {"2": 91, "6": 534}}, "sublimation": [{"change": "Ru3(CO)10(NO)2, crystal → Ru3(CO)10(NO)2, gas", "static_energy_kJ_per_mol": {"rev-vdW-DF2": 104.5, "r²SCAN-D4": 107.9, "r²SCAN+rVV10": 125.0, "PBE0-D4": 108.7, "range": "20.5 kJ/mol, 18% of their mean size"}, "enthalpy_at_298_K_kJ_per_mol_guessed_as_2RT_less": {"rev-vdW-DF2": 99.5, "r²SCAN-D4": 102.9, "r²SCAN+rVV10": 120.0, "PBE0-D4": 103.7, "range": "20.5 kJ/mol, 19% of their mean size"}}], "parts_of_the_first_static_energy_kJ_per_mol": {"parting_the_rigid_molecules_in_rev-vdW-DF2": 110.3, "their_relaxing_in_the_gas_in_rev-vdW-DF2": -5.8, "the_D4_term_of_r²SCAN-D4": 72.7, "the_D4_term_of_PBE0-D4": 124.4}, "in_rev-vdW-DF2": {"mean_bonds_Å": {"measured": {"Ru–C": 1.922, "Ru–N": 2.028, "Ru–Ru": 2.866, "Ru to Ru (bridged, and perhaps no bond)": 3.151}, "relaxed_crystal": {"Ru–C": 1.931, "Ru–N": 2.056, "Ru–Ru": 2.913, "Ru to Ru (bridged, and perhaps no bond)": 3.193}, "gas": {"Ru–C": 1.931, "Ru–N": 2.057, "Ru–Ru": 2.915, "Ru to Ru (bridged, and perhaps no bond)": 3.176}}, "crystal": {"density_g_per_cm3": 2.515, "short_contacts_between_molecules_Å": {"O···C": 2.98, "O···N": 3.06, "O···O": 2.9, "Ru···O": 3.63}, "space_group": "P2_1/c", "hall_symbol": "-P 2ybc", "cell_Å_and_degrees": [7.573, 25.975, 9.825, 90.0, 118.453, 90.0], "fractional_sites": "Ru 0.8800 0.8398 0.6015; Ru 0.4832 0.8806 0.3896; Ru 0.7190 0.9081 0.7497; O 0.2528 0.8251 0.9193; O 0.6223 0.7506 0.6234; O 0.0663 0.9371 0.5396; O 0.9988 0.7779 0.3921; O 0.3097 0.7743 0.2432; O 0.6243 0.9021 0.1463; O 0.0718 0.9330 0.2171; O 0.8412 0.8287 0.0143; O 0.4709 0.9790 0.8444; O 0.1297 0.9628 0.9318; O 0.6849 0.9819 0.5062; O 0.3690 0.8378 0.6188; N 0.6399 0.9401 0.5367; N 0.4779 0.8664 0.5936; C 0.1099 0.8300 0.8008; C 0.7208 0.7837 0.6177; C 0.9953 0.9011 0.5631; C 0.9425 0.8012 0.4644; C 0.3756 0.8140 0.2959; C 0.5692 0.8942 0.2356; C 0.2290 0.9142 0.2845; C 0.7943 0.8596 0.9184; C 0.5658 0.9531 0.8088; C 0.9740 0.9435 0.8637"}, "gas": {"Ru3(CO)10(NO)2": {"search": "The learned potential OrbMol-v2 relaxed 40 shaken starts, with any groups turned, and no other isomer tried. DFT relaxed the shape that it has in the crystal's start, and the potential's lowest. They ended within 0.3 kJ/mol.", "ligand_atoms_at_bonding_distance": "Ru has 4 C; Ru has 3 C and 2 N (×2)", "dipole_D": 0.02, "structure_Å": "Ru 1.375 -0.005 -0.837; Ru -0.727 1.590 0.402; Ru -0.699 -1.585 0.467; O 2.961 -2.480 -1.740; O -0.401 -0.073 -3.374; O 2.815 0.063 1.904; O 2.919 2.457 -1.842; O -0.934 3.349 -2.139; O 1.395 3.448 1.683; O -3.137 2.834 1.838; O -0.876 -3.450 -1.999; O -3.089 -2.809 1.955; O 1.453 -3.351 1.823; O -0.073 0.058 2.874; O -2.588 -0.048 -1.253; N -0.417 0.032 1.708; N -1.709 -0.023 -0.413; C 2.342 -1.566 -1.387; C 0.256 -0.048 -2.424; C 2.272 0.038 0.884; C 2.316 1.548 -1.451; C -0.859 2.711 -1.179; C 0.591 2.772 1.201; C -2.233 2.355 1.300; C -0.812 -2.772 -1.066; C -2.192 -2.338 1.396; C 0.638 -2.710 1.314"}}}, "doubts": ["Some of these results are doubtful; see the notes after them."], "notes_on_the_results": {"doubts": ["The crystal wasn't fully relaxed, and has a force of 0.02 eV/Å."]}, "run_times": ["r²SCAN single point on a molecule, to choose its spin, in VASP, 3 runs (27 atoms): 86 to 299 s each on 16 vCPUs (AMD EPYC).", "rev-vdW-DF2 relaxation of a crystal and its cell in VASP, 2 runs (108 atoms): 3,968 to 10,891 s each on 16 vCPUs (AMD EPYC).", "single points on a crystal, up to r²SCAN+rVV10, in VASP (108 atoms): 1,425 s on 16 vCPUs (AMD EPYC).", "single points on a crystal, up to PBE0, in VASP (108 atoms): 7,660 s on 32 vCPUs (Intel Xeon).", "rev-vdW-DF2 single point on a molecule in its crystal's shape, in VASP (27 atoms): 143 s on 16 vCPUs (AMD EPYC).", "a search of a molecule's shapes, with the learned potential OrbMol-v2 (27 atoms): 104 s on 8 vCPUs (Intel Xeon).", "rev-vdW-DF2 relaxation of a molecule in VASP, 2 runs (27 atoms): 2,352 to 2,559 s each on 16 vCPUs (AMD EPYC).", "single points on a molecule, up to r²SCAN+rVV10, in VASP (27 atoms): 464 s on 16 vCPUs (AMD EPYC).", "single points on a molecule, up to PBE0, in VASP (27 atoms): 326 s on 16 vCPUs (AMD EPYC)."]}